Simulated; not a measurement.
{"material": "amorphous Sc₀.₉Hf₀.₁O₁.₅₅ on monolayer MoS₂", "family": "amorphous insulators on monolayer channels", "design": {"channel": "MoS2", "host": "Sc", "guest": "Hf", "share": 0.1, "nitrogen": 0}, "what": "one periodic stack of amorphous Sc₀.₉Hf₀.₁O₁.₅₅ and monolayer MoS₂, with two interfaces", "formula": "Hf5Mo12Sc42H8O77S24", "method": "A stack is periodic, with one perfect trigonal prismatic sheet of 12 formula units between the two faces of a film of the insulator. The film was melted and quenched alone by the learned potential PET-MAD, with every mass set to 25 u, and four hydrogens on each face, which extra anions balance (two H₂O in an oxide). Restraints kept it within 21 Å, the anions apart, and each hydrogen on an anion near its face. That potential, with D3's dispersion, laid the sheet on the film and set the stack's height. Then r²SCAN+rVV10 relaxed its atoms for up to about eight steps at Γ, and r²SCAN at one other k-point lined up the sheet and the film's middle by the potentials at their atoms. The insulator's edges are medians over 6 cells of the glass alone, which PET-MAD quenched and r²SCAN relaxed. They are from PBE0 with 1/ε∞ of exact exchange, in one snapshot of PET-MAD's zero-point and 300 K vibrations. The sheet is cut from the 2H crystal, as r²SCAN+rVV10 relaxes that. Its edges are the free sheet's in HSE06, each moved as spin–orbit coupling moves r²SCAN's. The code is our DFT code, but for the crystal, the spin–orbit shifts and the glass's ε∞, which are VASP's.", "check_against_measurements": {"summary": "This method failed its check, against 20 barriers for holes by photoemission on MoS₂ and WS₂ of one or more layers. A change of insulator was 1.31 eV off (root mean square), where 0.5 was allowed and predicting no change gives 1.28. The values were 1.0 eV off, and the worst, one each of TiO₂ and ZnO, 2.5 eV. Three changes of channel on silica were 0.95 eV off, against 0.57. Six conduction edges by internal photoemission were from 0.4 eV too low to 1.4 eV too high. These figures are from before hydrogen was tethered to the anions in the melt. The channel's gap, which the barrier for electrons subtracts, is unchecked, as are the density, the permittivity and the bonds.", "properties": {}}, "caveats": ["The barriers rest on the dipoles of the film's faces, which the potential and the assumed amount of hydrogen set, and the standard errors leave that out. The potential feels no long-range field, and nothing keeps a film unpolarised. So a stack's barriers are for the film's middle, between faces whose own can differ by 2 eV. An insulator that is grown on a sheet may meet it quite differently, and its screening of the sheet's gap isn't included.", "A stack has a gap if r²SCAN gives it over 0.3 eV at its one k-point. The others are averaged in, and the mean is unsound if they are the majority.", "By our own rule, a cell is partly crystallised if its cations' strongest Bragg peak is over half a perfect crystal's. Glassy ones have 0.15 to 0.4 of it, and some lie between.", "The hybrid's gaps of these glasses can miss those of real films by about 2 eV either way. Silica's is 9.9 eV against a measured 8.9 (Afanas'ev and Stesmans, 2000).", "The quick quench leaves defects in some films, such as molecules of water, or silicon with under four anions."], "this_stack": {"electron_barrier_ev": 3.171, "hole_barrier_ev": 0.586, "r2scan_gap_at_one_k_point_ev": 1.878}, "mean_of_all_stacks": {"electron_barrier_ev": 2.946, "hole_barrier_ev": 0.813, "percent_with_a_gap": 100.0}, "partly_crystallised": false, "strongest_bragg_peak_of_the_cations": 0.262, "closest_pair_across_without_hydrogen": {"atoms": "S–O", "angstrom": 3.07}, "hydrogens_on_no_anion": 0, "oxygens_with_two_or_more_hydrogens": 0, "quench_ps": 14.7, "structure_from_learned_potential": {"lattice_angstrom": [[11.0, 0.0, 0.0], [-5.5, 9.526, 0.0], [0.0, 0.0, 23.669]], "sites_fractional": [["Mo", 0.1592, 0.645, 0.0606], ["S", 0.8249, 0.3121, 0.9947], ["S", 0.8263, 0.3114, 0.1263], ["Mo", 0.3253, 0.9778, 0.0606], ["S", 0.9928, 0.644, 0.9947], ["S", 0.9933, 0.6463, 0.1262], ["Mo", 0.1593, 0.1433, 0.0591], ["S", 0.8257, 0.8107, 0.9949], ["S", 0.8302, 0.8148, 0.1244], ["Mo", 0.3236, 0.4756, 0.0612], ["S", 0.9928, 0.1454, 0.9938], ["S", 0.9931, 0.1445, 0.124], ["Mo", 0.4924, 0.8126, 0.0611], ["S", 0.1603, 0.4792, 0.9947], ["S", 0.1579, 0.4781, 0.1265], ["Mo", 0.4916, 0.3109, 0.061], ["S", 0.1607, 0.9777, 0.9939], ["S", 0.1592, 0.9784, 0.1259], ["Mo", 0.6604, 0.645, 0.0615], ["S", 0.3266, 0.3119, 0.9944], ["S", 0.3228, 0.3074, 0.1256], ["Mo", 0.8259, 0.979, 0.0595], ["S", 0.4921, 0.6431, 0.9976], ["S", 0.4923, 0.6454, 0.1264], ["Mo", 0.6588, 0.1446, 0.0606], ["S", 0.326, 0.8114, 0.9952], ["S", 0.325, 0.8118, 0.1265], ["Mo", 0.8261, 0.4789, 0.061], ["S", 0.4921, 0.1449, 0.9951], ["S", 0.492, 0.1445, 0.1267], ["Mo", 0.9949, 0.8122, 0.0597], ["S", 0.6586, 0.4785, 0.9959], ["S", 0.6589, 0.4787, 0.1271], ["Mo", 0.9929, 0.312, 0.0598], ["S", 0.658, 0.978, 0.9946], ["S", 0.6604, 0.9791, 0.1263], ["Sc", 0.7831, 0.4378, 0.3163], ["Sc", 0.5722, 0.2752, 0.543], ["Sc", 0.6147, 0.8337, 0.7132], ["Sc", 0.1757, 0.0121, 0.6745], ["O", 0.4688, 0.3395, 0.4773], ["O", 0.5477, 0.7417, 0.3309], ["O", 0.4131, 0.7923, 0.6868], ["O", 0.1393, 0.5373, 0.6375], ["Sc", 0.7334, 0.3899, 0.7085], ["Sc", 0.1024, 0.3216, 0.6188], ["Sc", 0.226, 0.8653, 0.5565], ["Sc", 0.2326, 0.649, 0.4736], ["O", 0.8479, 0.5915, 0.63], ["Sc", 0.7485, 0.3189, 0.8363], ["O", 0.5568, 0.7095, 0.6362], ["O", 0.5862, 0.9823, 0.4158], ["O", 0.8359, 0.2696, 0.4533], ["Sc", 0.0624, 0.4826, 0.7244], ["Sc", 0.782, 0.9103, 0.5988], ["O", 0.0679, 0.6567, 0.5325], ["O", 0.5173, 0.1347, 0.4789], ["O", 0.604, 0.6824, 0.7646], ["O", 0.8297, 0.922, 0.8605], ["Sc", 0.473, 0.1806, 0.3], ["O", 0.4412, 0.4344, 0.3449], ["O", 0.4895, 0.842, 0.7858], ["Sc", 0.8945, 0.2255, 0.3027], ["O", 0.3979, 0.8689, 0.5859], ["O", 0.2364, 0.0376, 0.5243], ["O", 0.8062, 0.8012, 0.6652], ["Sc", 0.9577, 0.0082, 0.7913], ["O", 0.6035, 0.3216, 0.7868], ["O", 0.4536, 0.1801, 0.6122], ["O", 0.1, 0.1879, 0.8117], ["O", 0.4148, 0.4428, 0.8093], ["Sc", 0.9258, 0.746, 0.3839], ["O", 0.3792, 0.966, 0.3069], ["Sc", 0.172, 0.9363, 0.3165], ["O", 0.5513, 0.6062, 0.4464], ["O", 0.8705, 0.6715, 0.4634], ["O", 0.756, 0.0097, 0.2837], ["O", 0.1759, 0.1541, 0.6218], ["O", 0.3175, 0.7155, 0.388], ["O", 0.0574, 0.5189, 0.4241], ["Sc", 0.6527, 0.1908, 0.4092], ["O", 0.3784, 0.4426, 0.2361], ["Sc", 0.3044, 0.8212, 0.7476], ["O", 0.6188, 0.167, 0.7081], ["O", 0.7755, 0.4307, 0.5395], ["Sc", 0.822, 0.1735, 0.7081], ["O", 0.9746, 0.9192, 0.3189], ["Sc", 0.2304, 0.3308, 0.7634], ["Sc", 0.5716, 0.4392, 0.4066], ["O", 0.3113, 0.2126, 0.7195], ["O", 0.3145, 0.4524, 0.6507], ["O", 0.7403, 0.6156, 0.3384], ["Sc", 0.8322, 0.1681, 0.5295], ["O", 0.2335, 0.5291, 0.7707], ["Hf", 0.4002, 0.471, 0.5092], ["O", 0.9392, 0.1189, 0.5891], ["O", 0.9979, 0.3649, 0.546], ["O", 0.8267, 0.8677, 0.405], ["O", 0.7808, 0.0098, 0.7638], ["O", 0.2735, 0.148, 0.2944], ["O", 0.3422, 0.9867, 0.8072], ["O", 0.1457, 0.9508, 0.3992], ["Sc", 0.1229, 0.5804, 0.3436], ["Sc", 0.4266, 0.6314, 0.8088], ["Sc", 0.0208, 0.0486, 0.399], ["O", 0.5118, 0.4442, 0.5781], ["O", 0.8703, 0.3538, 0.7687], ["Sc", 0.9507, 0.7317, 0.6994], ["O", 0.039, 0.9256, 0.7367], ["Sc", 0.8822, 0.4821, 0.4679], ["Sc", 0.3254, 0.1092, 0.4457], ["O", 0.5679, 0.4264, 0.6851], ["Sc", 0.2358, 0.3154, 0.2972], ["O", 0.9537, 0.4305, 0.299], ["O", 0.6697, 0.127, 0.8595], ["O", 0.053, 0.2432, 0.2502], ["Sc", 0.9518, 0.4857, 0.5941], ["O", 0.2659, 0.4754, 0.4474], ["O", 0.9581, 0.1255, 0.4758], ["Sc", 0.6255, 0.5192, 0.7933], ["O", 0.6875, 0.9222, 0.5226], ["Sc", 0.9153, 0.7198, 0.5521], ["O", 0.0852, 0.8444, 0.62], ["Hf", 0.3542, 0.6573, 0.6224], ["O", 0.8689, 0.3566, 0.6603], ["Hf", 0.3803, 0.3104, 0.6393], ["Hf", 0.6623, 0.6026, 0.6348], ["O", 0.3156, 0.8516, 0.4819], ["Sc", 0.7611, 0.836, 0.3169], ["Sc", 0.5242, 0.037, 0.6387], ["Sc", 0.3974, 0.5813, 0.3782], ["O", 0.8006, 0.581, 0.7444], ["O", 0.1894, 0.1822, 0.4478], ["O", 0.0458, 0.2805, 0.7042], ["Sc", 0.7317, 0.7867, 0.4794], ["O", 0.7182, 0.6928, 0.5566], ["O", 0.6996, 0.2178, 0.3232], ["O", 0.6134, 0.3801, 0.267], ["O", 0.1007, 0.6843, 0.7295], ["O", 0.6437, 0.1282, 0.5651], ["O", 0.937, 0.9062, 0.5326], ["O", 0.7464, 0.4206, 0.4018], ["O", 0.4809, 0.2175, 0.3811], ["O", 0.2327, 0.4866, 0.3246], ["O", 0.2238, 0.3259, 0.5466], ["O", 0.3384, 0.9834, 0.6964], ["O", 0.0203, 0.2191, 0.3635], ["O", 0.736, 0.4984, 0.8644], ["Hf", 0.1001, 0.1098, 0.5324], ["Sc", 0.056, 0.3199, 0.4414], ["Sc", 0.6557, 0.9501, 0.8388], ["O", 0.6973, 0.7277, 0.2407], ["O", 0.0529, 0.7153, 0.3303], ["Sc", 0.4795, 0.8801, 0.3499], ["Sc", 0.4437, 0.1489, 0.7521], ["O", 0.3646, 0.6311, 0.5374], ["O", 0.5203, 0.7533, 0.8795], ["O", 0.6995, 0.0009, 0.6558], ["Sc", 0.5707, 0.5333, 0.2768], ["Sc", 0.5204, 0.9578, 0.505], ["H", 0.0426, 0.2091, 0.2119], ["H", 0.3465, 0.4953, 0.2145], ["H", 0.7647, 0.7457, 0.2112], ["H", 0.717, 0.9845, 0.2462], ["H", 0.8508, 0.9062, 0.8982], ["H", 0.3826, 0.992, 0.8438], ["H", 0.5381, 0.721, 0.9147], ["H", 0.7875, 0.5668, 0.8931]]}, "structure_after_r2scan": {"lattice_angstrom": [[11.0, 0.0, 0.0], [-5.5, 9.526, 0.0], [0.0, 0.0, 23.669]], "sites_fractional": [["Mo", 0.1915, 0.5861, 0.0597], ["S", 0.8577, 0.253, 0.9936], ["S", 0.8582, 0.2532, 0.126], ["Mo", 0.3581, 0.9194, 0.0606], ["S", 0.0248, 0.586, 0.9936], ["S", 0.0251, 0.5863, 0.1258], ["Mo", 0.1918, 0.0862, 0.0599], ["S", 0.8587, 0.753, 0.9934], ["S", 0.8587, 0.7527, 0.1249], ["Mo", 0.3577, 0.4189, 0.0593], ["S", 0.0252, 0.0865, 0.9937], ["S", 0.0244, 0.0861, 0.1256], ["Mo", 0.5247, 0.7529, 0.0595], ["S", 0.1911, 0.4195, 0.9933], ["S", 0.1911, 0.4192, 0.1251], ["Mo", 0.5243, 0.2526, 0.0602], ["S", 0.1926, 0.9199, 0.994], ["S", 0.1911, 0.9195, 0.1262], ["Mo", 0.6917, 0.5856, 0.0592], ["S", 0.3581, 0.2521, 0.9937], ["S", 0.3577, 0.2534, 0.1261], ["Mo", 0.8581, 0.9199, 0.0596], ["S", 0.525, 0.5856, 0.9935], ["S", 0.525, 0.5856, 0.1246], ["Mo", 0.6913, 0.0871, 0.0599], ["S", 0.3577, 0.7535, 0.9941], ["S", 0.3584, 0.7519, 0.1262], ["Mo", 0.8582, 0.4195, 0.0599], ["S", 0.5237, 0.0858, 0.9942], ["S", 0.525, 0.0867, 0.1266], ["Mo", 0.0256, 0.753, 0.0596], ["S", 0.6908, 0.4176, 0.994], ["S", 0.6919, 0.4199, 0.1258], ["Mo", 0.0244, 0.253, 0.0596], ["S", 0.6915, 0.9211, 0.9941], ["S", 0.6912, 0.92, 0.1257], ["Sc", 0.7718, 0.4527, 0.3156], ["Sc", 0.5617, 0.2919, 0.5429], ["Sc", 0.6029, 0.8495, 0.7139], ["Sc", 0.1681, 0.0301, 0.6744], ["O", 0.458, 0.3556, 0.4775], ["O", 0.5372, 0.7573, 0.3288], ["O", 0.4016, 0.8047, 0.6889], ["O", 0.1296, 0.5526, 0.6368], ["Sc", 0.7256, 0.4057, 0.7069], ["Sc", 0.0932, 0.338, 0.6185], ["Sc", 0.2161, 0.8808, 0.557], ["Sc", 0.2221, 0.6642, 0.4744], ["O", 0.8377, 0.6062, 0.629], ["Sc", 0.7395, 0.3368, 0.8349], ["O", 0.5473, 0.7259, 0.6371], ["O", 0.5745, 0.9975, 0.4156], ["O", 0.8236, 0.2829, 0.4528], ["Sc", 0.0547, 0.4996, 0.7245], ["Sc", 0.7726, 0.9278, 0.5994], ["O", 0.0583, 0.673, 0.5323], ["O", 0.506, 0.1501, 0.4786], ["O", 0.5955, 0.7002, 0.7653], ["O", 0.8248, 0.9388, 0.8622], ["Sc", 0.4623, 0.1968, 0.3005], ["O", 0.4293, 0.45, 0.3454], ["O", 0.4782, 0.8571, 0.7888], ["Sc", 0.8864, 0.2425, 0.3049], ["O", 0.3877, 0.8849, 0.5874], ["O", 0.2295, 0.0557, 0.5251], ["O", 0.7983, 0.8179, 0.6646], ["Sc", 0.9489, 0.0229, 0.791], ["O", 0.5947, 0.3367, 0.7861], ["O", 0.4481, 0.1997, 0.614], ["O", 0.0924, 0.2011, 0.8123], ["O", 0.4062, 0.4589, 0.8083], ["Sc", 0.9155, 0.7616, 0.3845], ["O", 0.3692, 0.9827, 0.3072], ["Sc", 0.1609, 0.9517, 0.3172], ["O", 0.542, 0.623, 0.4464], ["O", 0.8598, 0.6868, 0.4635], ["O", 0.7523, 0.0278, 0.2846], ["O", 0.1689, 0.1735, 0.6213], ["O", 0.3068, 0.7313, 0.3885], ["O", 0.0485, 0.5324, 0.4246], ["Sc", 0.6411, 0.2062, 0.4093], ["O", 0.3654, 0.4507, 0.2344], ["Sc", 0.2949, 0.8382, 0.7488], ["O", 0.6115, 0.1832, 0.7085], ["O", 0.7655, 0.445, 0.5388], ["Sc", 0.8133, 0.1891, 0.7084], ["O", 0.9648, 0.9353, 0.3175], ["Sc", 0.2203, 0.346, 0.7633], ["Sc", 0.5619, 0.4562, 0.407], ["O", 0.302, 0.2285, 0.7197], ["O", 0.3048, 0.4686, 0.6507], ["O", 0.7294, 0.6321, 0.3376], ["Sc", 0.8207, 0.1829, 0.5288], ["O", 0.2237, 0.5441, 0.7718], ["Hf", 0.3913, 0.4887, 0.5098], ["O", 0.9298, 0.1376, 0.5893], ["O", 0.9892, 0.3832, 0.5426], ["O", 0.8173, 0.8827, 0.4043], ["O", 0.7708, 0.0243, 0.7643], ["O", 0.2626, 0.1638, 0.2944], ["O", 0.3371, 0.0051, 0.8085], ["O", 0.1344, 0.9684, 0.3996], ["Sc", 0.1137, 0.596, 0.344], ["Sc", 0.4173, 0.6461, 0.8101], ["Sc", 0.0105, 0.0667, 0.4002], ["O", 0.5021, 0.4603, 0.5786], ["O", 0.8614, 0.3704, 0.7679], ["Sc", 0.9434, 0.7485, 0.6984], ["O", 0.0307, 0.9421, 0.7363], ["Sc", 0.8724, 0.4959, 0.4674], ["Sc", 0.3153, 0.1263, 0.4461], ["O", 0.559, 0.4465, 0.6872], ["Sc", 0.2239, 0.3297, 0.2983], ["O", 0.9439, 0.4452, 0.2997], ["O", 0.6649, 0.1445, 0.8604], ["O", 0.0395, 0.254, 0.2487], ["Sc", 0.9429, 0.5018, 0.5932], ["O", 0.2591, 0.4932, 0.447], ["O", 0.9462, 0.1383, 0.476], ["Sc", 0.615, 0.5341, 0.79], ["O", 0.6777, 0.9391, 0.5228], ["Sc", 0.9055, 0.7362, 0.5514], ["O", 0.0757, 0.8613, 0.6202], ["Hf", 0.3452, 0.6745, 0.6231], ["O", 0.8607, 0.3711, 0.6591], ["Hf", 0.373, 0.3287, 0.6408], ["Hf", 0.6536, 0.6201, 0.6344], ["O", 0.3055, 0.8673, 0.4826], ["Sc", 0.7522, 0.8501, 0.3167], ["Sc", 0.5166, 0.0555, 0.6385], ["Sc", 0.3879, 0.5983, 0.3781], ["O", 0.7935, 0.5966, 0.7433], ["O", 0.1789, 0.1993, 0.4487], ["O", 0.0377, 0.2965, 0.7047], ["Sc", 0.7225, 0.8045, 0.4795], ["O", 0.7072, 0.7092, 0.5563], ["O", 0.6874, 0.2334, 0.3227], ["O", 0.6005, 0.3968, 0.2668], ["O", 0.0927, 0.7006, 0.7292], ["O", 0.6327, 0.1441, 0.5646], ["O", 0.9268, 0.9224, 0.533], ["O", 0.7369, 0.4376, 0.4011], ["O", 0.4705, 0.2356, 0.3813], ["O", 0.2267, 0.507, 0.3215], ["O", 0.2106, 0.3439, 0.5447], ["O", 0.3301, 0.9994, 0.6967], ["O", 0.0168, 0.2401, 0.3647], ["O", 0.728, 0.517, 0.8629], ["Hf", 0.0914, 0.1257, 0.5331], ["Sc", 0.0501, 0.337, 0.4454], ["Sc", 0.6489, 0.9659, 0.8392], ["O", 0.6907, 0.7425, 0.2384], ["O", 0.0438, 0.7317, 0.3313], ["Sc", 0.4672, 0.8947, 0.3499], ["Sc", 0.4349, 0.1647, 0.7519], ["O", 0.3565, 0.6496, 0.5376], ["O", 0.5197, 0.7646, 0.8821], ["O", 0.6893, 0.0167, 0.656], ["Sc", 0.558, 0.5496, 0.2773], ["Sc", 0.5098, 0.9735, 0.5052], ["H", 0.0157, 0.1672, 0.2298], ["H", 0.3317, 0.5112, 0.2208], ["H", 0.768, 0.7532, 0.2155], ["H", 0.6974, 0.0022, 0.2504], ["H", 0.8626, 0.9523, 0.8998], ["H", 0.3906, 0.0128, 0.8419], ["H", 0.5642, 0.7323, 0.9083], ["H", 0.7949, 0.5977, 0.8839]]}, "definitions": "The barrier for holes is the channel's valence edge less the insulator's, and that for electrons is the insulator's conduction edge less the channel's. By our own rule, the glass's valence edge passes over one filled level for every 20 anions, which in oxides usually puts it 0.2 to 0.7 eV under the highest, and with nitrogen can put it further. Its conduction edge passes over up to as many empty levels that are spread over fewer than ten atoms.", "run_times": ["r²SCAN and HSE06 on the channel in our DFT code, 2 runs (3 to 12 atoms): 8 to 30 s each on 16 vCPUs (AMD EPYC, Intel Xeon).", "melt, quench and vibrations of the glass with PET-MAD, 6 runs (102 atoms): 848 to 882 s each on 4 vCPUs (Intel Xeon).", "r²SCAN relaxation of the glass in our DFT code, 6 runs (102 atoms): 96 to 300 s each on 16 vCPUs (AMD EPYC, Intel Xeon).", "levels of the glass in our DFT code, once with HSE06 and twice with dielectric-dependent PBE0, 6 runs (102 atoms): 408 to 604 s each on 16 vCPUs (AMD EPYC, Intel Xeon).", "melt and quench of the film with PET-MAD, 16 runs (132 atoms): 2,021 to 2,594 s each on 4 vCPUs (AMD EPYC).", "relaxation of the sheet on the film with PET-MAD and D3, 16 runs (168 atoms): 514 to 681 s each on 4 vCPUs (AMD EPYC).", "r²SCAN+rVV10 relaxation of the stack in our DFT code, 16 runs (168 atoms): 72 to 140 s each on 16 vCPUs (AMD EPYC, Intel Xeon)."]}